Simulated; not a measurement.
{"series": "Guests making the same hops into vacancies of amorphous Zr₄₁Si₁₁N₄₈, in which only the guest changes", "guest": "V", "host": "amorphous Zr₄₁Si₁₁N₄₈", "what": "One V atom on a site of Zr, hopping into a vacancy of that site's element beside it. A real glass needn't diffuse by vacancies, which can close up, above all when it's warm.", "method": "Plane-wave PAW DFT in our DFT code, in neutral cells at the host's own lattice, with a Gaussian smearing of 0.1 eV and no vibrational terms. r²SCAN relaxed the atoms to about 0.025 eV/Å, and ran climbing-image elastic bands to 0.06, at the one k-point (¼, ¼, ¼) and without the program's default test that a top has only one unstable direction. Its energies are single points with a search for lower electronic states, on a shifted 2×2×2 mesh, with a smooth cutoff centred on 510 eV, and are extrapolated to no smearing. PBEsol and RPBE have the same structures, scaled to the host's volume in that functional, with no relaxation or search of their own, so a very low barrier can come out negative. They start from r²SCAN's state, or for a foreign guest from V to Ni afresh, with a moment on it.", "search": "The learned potential PET-MAD-S 1.6 tried 24 random vacancies, each with up to three of its nearest like atoms. 19 stayed open at both ends of a hop with a barrier, and each took its easiest such hop. r²SCAN ran 11 of them for the host's own atom, and these are among those that it confirmed. So they aren't a fair sample of all its sites, and probably favour that atom over a guest. A guest starts from that atom's band. The potential also relaxed three bowed paths for it, and r²SCAN ran the lowest that went another way, if that was about as low. Other neighbours' hops, and the vacancy's way back round the guest, weren't tried.", "definitions": "The substitution energy is that of exchanging a host atom for the guest, with both elements as reservoirs. It and the binding count from any lower state to which the host relaxed once its atom was put back (host_settled_by_eV). A vacancy's formation energy is against its own element too. The binding is positive where the guest makes the vacancy cheaper to form. The barrier is the path's top over its start. The activation over the host's own atom is the guest's barrier, less that atom's on the same hop and less the binding. An element's reference is its crystal, relaxed in each functional: body-centred cubic V; hexagonal close-packed Zr. A rate is (kT/h) exp(−barrier/kT), with that prefactor assumed, for a guest that is already at the start. It ignores the hop back, and so is no rate of diffusion. Neighbours lie within 0.45 Å of the sum of the two covalent radii. Charges and volumes are Bader's, and are null where the program warned of unstable basins at or beside the guest, and for Be, whose charges proved erratic. Moments are Hirshfeld's, and in a host that is otherwise no magnet a small one on the cell alone may be an artefact. atoms_near lists those within 3.6 Å of the guest, by their x, y and z from it in Å. band is at the one k-point, and gives each image's distance of the guest from its start in Å, and its energy in eV. Of the other bands, an unfinished one was usually stopped as too high, so its top is no saddle, and one to no well ends under 0.05 eV below its top. band's_warnings are the program's own codes. estimated_change_at_a_relaxed_volume_eV comes from the pressures and the bulk modulus, and isn't included in any value.", "lab_check": "This sort of host hasn't been checked. In metallic glasses, changes between guests in the main method's mean activation over the host's own atom missed those in measured activation energies of diffusion by 105% of their size.", "known_errors": "Sites differ, and one guest's barriers in one host scatter by a median 60% of their mean. A missed path leaves a barrier too high. Twice as many bowed paths from another seed moved 48 barriers by a mean of 0.000 eV (0.0% of their mean size). Going from the one k-point to the mesh moved 1309 barriers of voids and vacancies by a mean of 0.05 eV (5% of their mean size), and a 3×3×3 mesh then moved 16 voids' barriers by a mean of 0.02 eV (1% of their mean size). VASP's r²SCAN, on the same structures, differed from 23 barriers by a mean of 0.005 eV (0.5% of their mean size). The test of a top's order left 13 voids' barriers unchanged, 12 of them in metallic glasses. Three more, in trial cells of nitrides, gave no comparison, as the repeat found a lower start. No larger cell was tried.", "the_host": {"cells": "3 periodic cells with no surface, chosen from four or five for a low energy and no strong Bragg peak, though so small a cell can be partly ordered or demixed. Learned potentials quenched them from the melt (NEP89, under 1 GPa, at about 100 and 500 K/ps; PET-MAD-S 1.6 at about 200 K/ps), with springs to keep hot anions from pairing. The learned PET-MAD-S 1.6 annealed each briefly and kept whichever of 430 or more local disturbances, swaps of unlike atoms among them, lowered it, and r²SCAN relaxed it to about zero stress. Such a glass can still settle further, and a deposited film can be more porous, less pure or crystalline.", "atoms_in_a_cell": {"N": 54, "Si": 12, "Zr": 46}, "in_r²SCAN_without_spin": {"density_g_cm3": 5.44, "one_cell's_rough_bulk_modulus_GPa": 140, "states_at_the_Fermi_level_per_eV_and_atom": 0.15}}, "over_the_hops": {"on_Zr_sites": {"substitution_energy_eV": {"count": 4, "mean": {"r²SCAN": 1.57, "PBEsol": 1.81, "RPBE": 1.64}, "r²SCAN's_range": [1.1, 2.42], "r²SCAN's_standard_error": 0.29, "methods'_agreement_beyond_0.05_eV": {"on_each_member's_sign": {"agree": 4, "disagree": 0}, "on_each_pair's_order": {"agree": 6, "disagree": 0}}}, "binding_to_the_vacancy_eV": {"count": 4, "mean": {"r²SCAN": -0.2, "PBEsol": 0.02, "RPBE": -0.01}, "r²SCAN's_range": [-0.65, 0.39], "r²SCAN's_standard_error": 0.22, "methods'_agreement_beyond_0.05_eV": {"on_each_member's_sign": {"agree": 3, "disagree": 0, "too_close_to_tell": 1}, "on_each_pair's_order": {"agree": 5, "disagree": 0, "too_close_to_tell": 1}}}, "barrier_eV": {"count": 4, "mean": {"r²SCAN": 1.51, "PBEsol": 1.69, "RPBE": 1.46}, "r²SCAN's_range": [0.58, 1.95], "r²SCAN's_standard_error": 0.32, "methods'_agreement_beyond_0.05_eV": {"on_each_member's_sign": {"agree": 4, "disagree": 0}, "on_each_pair's_order": {"agree": 3, "disagree": 1, "too_close_to_tell": 2}}}, "activation_over_the_host's_own_atom_eV": {"count": 4, "mean": {"r²SCAN": -0.26, "PBEsol": -0.37, "RPBE": -0.37}, "r²SCAN's_range": [-1.28, 0.54], "r²SCAN's_standard_error": 0.45, "methods'_agreement_beyond_0.05_eV": {"on_each_member's_sign": {"agree": 4, "disagree": 0}, "on_each_pair's_order": {"agree": 5, "disagree": 1}}}}}, "hops": [{"hop": 1, "cell": 1, "between_sites_of": "Zr", "barrier_eV": {"r²SCAN": 1.56, "PBEsol": 2.04, "RPBE": 1.67}, "end_over_start_eV": {"r²SCAN": 1.21, "PBEsol": 1.52, "RPBE": 1.28}, "substitution_energy_eV": {"r²SCAN": 1.49, "PBEsol": 1.7, "RPBE": 1.51}, "binding_to_the_vacancy_eV": {"r²SCAN": -0.29, "PBEsol": -0.15, "RPBE": -0.12}, "activation_over_the_host's_own_atom_eV": {"r²SCAN": -0.76, "PBEsol": -0.59, "RPBE": -0.71}, "barrier_of_the_host's_own_atom_eV": {"r²SCAN": 2.61, "PBEsol": 2.78, "RPBE": 2.51}, "vacancy's_formation_energy_with_no_guest_eV": {"r²SCAN": 1.91, "PBEsol": 2.04, "RPBE": 1.53}, "log10_of_the_hop's_rate_per_s": {"100 °C": {"r²SCAN": -8.2, "PBEsol": -14.6, "RPBE": -9.7, "spread": 6.4}, "400 °C": {"r²SCAN": 1.5, "PBEsol": -2.1, "RPBE": 0.6, "spread": 3.6}}, "in_r²SCAN": {"with_no_vacancy": {"distance_from_the_site_Å": 0.2, "neighbours": {"N": {"count": 3, "shortest_Å": 1.92, "mean_Å": 1.99}, "Si": {"count": 1, "shortest_Å": 2.41, "mean_Å": 2.41}, "Zr": {"count": 8, "shortest_Å": 2.92, "mean_Å": 3.33}}, "charge_e": 1.43, "volume_Å³": 10.4, "moment_μB": 1.4, "cell's_moment_μB": 1.7, "moment's_size_in_each_method_μB": {"r²SCAN": 1.4, "PBEsol": 0.7, "RPBE": 1.0}}, "at_the_start": {"neighbours": {"N": {"count": 3, "shortest_Å": 1.85, "mean_Å": 1.88}, "Si": {"count": 1, "shortest_Å": 2.41, "mean_Å": 2.41}, "Zr": {"count": 8, "shortest_Å": 2.94, "mean_Å": 3.42}}, "charge_e": 1.57, "volume_Å³": 10.3, "moment_μB": 0.7, "cell's_moment_μB": 1.1, "moment's_size_in_each_method_μB": {"r²SCAN": 0.7, "PBEsol": 0.0, "RPBE": 0.3}, "atoms_near": "N 0.95 1.44 -0.68; N 1.04 -1.55 -0.22; N -0.54 -0.32 1.80; Si -1.94 -0.96 -1.06; Zr 0.01 -2.57 1.43; N -2.53 1.77 0.51; Zr -0.05 -2.74 -1.77; Zr -1.74 1.69 2.39; Zr 2.24 1.25 -2.33; Zr -2.73 -1.18 1.85; Zr 2.21 2.68 0.53; Zr -1.09 0.37 -3.36"}, "at_the_top": {"neighbours": {"N": {"count": 2, "shortest_Å": 1.93, "mean_Å": 1.94}, "Si": {"count": 1, "shortest_Å": 2.79, "mean_Å": 2.79}, "Zr": {"count": 6, "shortest_Å": 3.03, "mean_Å": 3.32}}, "charge_e": 1.09, "volume_Å³": 16.3, "moment_μB": 2.3, "cell's_moment_μB": 2.5, "moment's_size_in_each_method_μB": {"r²SCAN": 2.3, "PBEsol": 2.0, "RPBE": 2.2}, "atoms_near": "N 1.82 0.16 -0.63; N -1.70 -0.19 0.96; Si 0.04 2.04 1.91; Zr -2.84 -0.73 -0.76; Si -1.09 -2.88 -0.38; Zr -1.02 -0.53 2.95; Zr 3.03 0.57 1.01; Zr -0.45 -1.72 -2.84; Zr -2.74 1.64 1.36; N -0.04 -2.42 2.55"}, "moving_most_across_the_top": "the guest", "at_the_end": {"neighbours": {"N": {"count": 3, "shortest_Å": 1.84, "mean_Å": 2.0}, "Si": {"count": 2, "shortest_Å": 2.59, "mean_Å": 2.74}, "Zr": {"count": 7, "shortest_Å": 3.14, "mean_Å": 3.4}}, "charge_e": 1.34, "volume_Å³": 12.6, "moment_μB": 1.5, "cell's_moment_μB": 2.1, "moment's_size_in_each_method_μB": {"r²SCAN": 1.5, "PBEsol": 1.1, "RPBE": 1.4}}, "jump_Å": 3.12, "neighbours_left_behind": 8, "other_atoms_that_moved_over_1_Å": [], "band": [[0.0, 0.0], [0.5, 0.21], [1.1, 0.23], [1.5, 1.25], [2.3, 1.57], [2.9, 1.41], [3.3, 1.23], [3.1, 1.22]], "moved_with_spin": true, "rise_in_the_cell's_pressure_from_start_to_top_GPa": 0.59, "estimated_change_at_a_relaxed_volume_eV": {"barrier": 0.02}}}, {"hop": 2, "cell": 2, "between_sites_of": "Zr", "barrier_eV": {"r²SCAN": 1.94, "PBEsol": 1.93, "RPBE": 1.52}, "end_over_start_eV": {"r²SCAN": 1.45, "PBEsol": 1.34, "RPBE": 1.12}, "substitution_energy_eV": {"r²SCAN": 1.1, "PBEsol": 1.22, "RPBE": 1.17}, "binding_to_the_vacancy_eV": {"r²SCAN": -0.65, "PBEsol": -0.72, "RPBE": -0.6}, "activation_over_the_host's_own_atom_eV": {"r²SCAN": 0.54, "PBEsol": 0.46, "RPBE": 0.35}, "barrier_of_the_host's_own_atom_eV": {"r²SCAN": 2.05, "PBEsol": 2.2, "RPBE": 1.78}, "vacancy's_formation_energy_with_no_guest_eV": {"r²SCAN": 2.21, "PBEsol": 2.77, "RPBE": 2.02}, "log10_of_the_hop's_rate_per_s": {"100 °C": {"r²SCAN": -13.3, "PBEsol": -13.2, "RPBE": -7.7, "spread": 5.6}, "400 °C": {"r²SCAN": -1.4, "PBEsol": -1.3, "RPBE": 1.7, "spread": 3.1}}, "in_r²SCAN": {"with_no_vacancy": {"distance_from_the_site_Å": 0.1, "neighbours": {"N": {"count": 5, "shortest_Å": 2.01, "mean_Å": 2.08}, "Si": {"count": 1, "shortest_Å": 2.99, "mean_Å": 2.99}, "Zr": {"count": 8, "shortest_Å": 2.95, "mean_Å": 3.19}}, "charge_e": 1.63, "volume_Å³": 8.8, "moment_μB": 1.3, "cell's_moment_μB": 0.8, "moment's_size_in_each_method_μB": {"r²SCAN": 1.3, "PBEsol": 0.4, "RPBE": 0.9}}, "at_the_start": {"neighbours": {"N": {"count": 5, "shortest_Å": 1.96, "mean_Å": 2.07}, "Si": {"count": 1, "shortest_Å": 3.05, "mean_Å": 3.05}, "Zr": {"count": 7, "shortest_Å": 2.97, "mean_Å": 3.23}}, "charge_e": 1.69, "volume_Å³": 8.9, "moment_μB": 1.4, "cell's_moment_μB": 1.6, "moment's_size_in_each_method_μB": {"r²SCAN": 1.4, "PBEsol": 0.9, "RPBE": 1.1}, "atoms_near": "N 1.62 0.50 0.99; N 0.68 -1.57 -0.98; N -1.53 1.40 0.21; N -0.46 -0.90 1.91; N 0.68 1.22 -1.69; Zr 2.61 1.18 -0.78; Zr -1.28 0.98 2.53; Si -2.39 -1.22 -1.45; Zr 1.55 -1.52 2.14; Zr -1.49 1.67 -2.09; Zr 0.95 -0.47 -3.02"}, "at_the_top": {"neighbours": {"N": {"count": 4, "shortest_Å": 1.75, "mean_Å": 2.14}, "Si": {"count": 1, "shortest_Å": 2.42, "mean_Å": 2.42}, "Zr": {"count": 7, "shortest_Å": 3.12, "mean_Å": 3.38}}, "charge_e": 1.62, "volume_Å³": 10.1, "moment_μB": 0.9, "cell's_moment_μB": 1.4, "moment's_size_in_each_method_μB": {"r²SCAN": 0.9, "PBEsol": 0.5, "RPBE": 0.7}, "atoms_near": "N 1.42 -0.42 -0.93; N 0.37 0.05 1.87; N -0.76 2.14 0.13; Si -1.78 0.06 -1.64; N -0.48 -2.58 -0.17; Zr -0.31 2.11 2.28; Zr 0.64 -2.34 -1.99; N 2.52 1.75 1.25; Zr 2.50 -0.17 2.18; N 1.56 2.46 -1.81; Zr -2.95 1.75 0.33; Zr -0.59 2.76 -2.03; Zr 1.79 0.67 -2.99"}, "moving_most_across_the_top": "the guest", "at_the_end": {"neighbours": {"N": {"count": 4, "shortest_Å": 1.79, "mean_Å": 1.85}, "Zr": {"count": 7, "shortest_Å": 2.87, "mean_Å": 3.25}}, "charge_e": 1.93, "volume_Å³": 8.0, "moment_μB": 0.1, "cell's_moment_μB": 1.3}, "jump_Å": 2.76, "neighbours_left_behind": 9, "other_atoms_that_moved_over_1_Å": ["N 1.2"], "band": [[0.0, 0.0], [0.3, 0.21], [0.7, 0.86], [1.1, 1.54], [1.5, 1.93], [2.0, 1.27], [2.2, 0.9], [2.3, 1.39], [2.7, 1.57], [2.8, 1.46]], "band's_warnings": ["neb_electronic_states", "neb_end_point"], "moved_with_spin": true, "rise_in_the_cell's_pressure_from_start_to_top_GPa": 0.64, "estimated_change_at_a_relaxed_volume_eV": {"barrier": 0.05}}}, {"hop": 3, "cell": 2, "between_sites_of": "Zr", "barrier_eV": {"r²SCAN": 0.58, "PBEsol": 0.79, "RPBE": 0.79}, "end_over_start_eV": {"r²SCAN": -1.1, "PBEsol": -0.76, "RPBE": -0.5}, "substitution_energy_eV": {"r²SCAN": 1.29, "PBEsol": 1.6, "RPBE": 1.41}, "binding_to_the_vacancy_eV": {"r²SCAN": -0.27, "PBEsol": -0.04, "RPBE": 0.04}, "activation_over_the_host's_own_atom_eV": {"r²SCAN": 0.46, "PBEsol": 0.51, "RPBE": 0.3}, "barrier_of_the_host's_own_atom_eV": {"r²SCAN": 0.39, "PBEsol": 0.32, "RPBE": 0.45}, "vacancy's_formation_energy_with_no_guest_eV": {"r²SCAN": 4.47, "PBEsol": 4.95, "RPBE": 3.87}, "log10_of_the_hop's_rate_per_s": {"100 °C": {"r²SCAN": 5.1, "PBEsol": 2.2, "RPBE": 2.2, "spread": 2.9}, "400 °C": {"r²SCAN": 8.8, "PBEsol": 7.2, "RPBE": 7.2, "spread": 1.6}}, "in_r²SCAN": {"with_no_vacancy": {"distance_from_the_site_Å": 0.1, "neighbours": {"N": {"count": 5, "shortest_Å": 1.91, "mean_Å": 2.13}, "Zr": {"count": 9, "shortest_Å": 2.9, "mean_Å": 3.21}}, "charge_e": 1.58, "volume_Å³": 9.6, "moment_μB": 1.6, "cell's_moment_μB": 1.6, "moment's_size_in_each_method_μB": {"r²SCAN": 1.6, "PBEsol": 0.7, "RPBE": 1.2}}, "at_the_start": {"neighbours": {"N": {"count": 4, "shortest_Å": 1.78, "mean_Å": 1.83}, "Zr": {"count": 7, "shortest_Å": 2.93, "mean_Å": 3.16}}, "charge_e": 1.87, "volume_Å³": 8.1, "moment_μB": 0.0, "atoms_near": "N -0.78 -0.66 1.45; N -0.48 -0.84 -1.53; N 1.78 -0.40 0.23; N -0.09 1.84 0.44; Zr -0.74 1.33 2.50; Zr 1.19 -2.10 1.73; Zr 2.04 1.94 0.98; Zr 1.73 -2.26 -1.47; Zr -2.46 -0.53 -2.01; N 0.56 -3.18 -0.08; N 1.13 1.67 -2.57; Zr 0.20 3.05 -1.37; Zr 0.28 -0.10 -3.45; N 1.27 1.24 3.11"}, "at_the_top": {"neighbours": {"N": {"count": 5, "shortest_Å": 1.84, "mean_Å": 2.13}, "Zr": {"count": 7, "shortest_Å": 2.81, "mean_Å": 3.21}}, "charge_e": 1.64, "volume_Å³": 10.2, "moment_μB": 1.3, "cell's_moment_μB": 1.3, "moment's_size_in_each_method_μB": {"r²SCAN": 1.3, "PBEsol": 0.8, "RPBE": 1.1}, "atoms_near": "N -0.77 -0.24 1.65; N 1.97 0.09 0.36; N -0.44 -0.81 -1.85; N 0.51 -2.27 0.11; N -0.02 2.35 0.57; Zr 1.29 -1.50 1.99; Zr 1.99 -1.68 -1.26; Zr -0.72 1.78 2.51; Zr -2.45 -0.10 -2.08; Zr 2.03 2.30 1.11; Zr 0.40 0.53 -3.33; N 2.27 -0.13 -2.61; N 1.22 2.24 -2.44"}, "moving_most_across_the_top": "N, 2.4 Å from the guest", "at_the_end": {"neighbours": {"N": {"count": 5, "shortest_Å": 2.03, "mean_Å": 2.12}, "Zr": {"count": 9, "shortest_Å": 2.98, "mean_Å": 3.37}}, "charge_e": 1.73, "volume_Å³": 9.7, "moment_μB": 1.6, "cell's_moment_μB": 1.6, "moment's_size_in_each_method_μB": {"r²SCAN": 1.6, "PBEsol": 1.2, "RPBE": 1.4}}, "jump_Å": 2.57, "neighbours_left_behind": 6, "other_atoms_that_moved_over_1_Å": [], "band": [[0.0, 0.0], [0.2, 0.22], [0.6, 0.6], [0.8, 0.27], [1.0, 0.09], [1.1, 0.04], [1.1, 0.16], [1.6, 0.2], [2.0, -0.49], [2.5, -0.9], [2.6, -1.09]], "moved_with_spin": true, "rise_in_the_cell's_pressure_from_start_to_top_GPa": -0.15, "estimated_change_at_a_relaxed_volume_eV": {"barrier": 0.0}}}, {"hop": 4, "cell": 3, "between_sites_of": "Zr", "barrier_eV": {"r²SCAN": 1.95, "PBEsol": 1.99, "RPBE": 1.84}, "end_over_start_eV": {"r²SCAN": 0.9, "PBEsol": 1.22, "RPBE": 1.06}, "substitution_energy_eV": {"r²SCAN": 2.42, "PBEsol": 2.74, "RPBE": 2.46}, "binding_to_the_vacancy_eV": {"r²SCAN": 0.39, "PBEsol": 1.0, "RPBE": 0.66}, "activation_over_the_host's_own_atom_eV": {"r²SCAN": -1.28, "PBEsol": -1.84, "RPBE": -1.39}, "barrier_of_the_host's_own_atom_eV": {"r²SCAN": 2.83, "PBEsol": 2.83, "RPBE": 2.58}, "vacancy's_formation_energy_with_no_guest_eV": {"r²SCAN": 5.22, "PBEsol": 5.4, "RPBE": 4.23}, "log10_of_the_hop's_rate_per_s": {"100 °C": {"r²SCAN": -13.4, "PBEsol": -14.0, "RPBE": -12.0, "spread": 2.0}, "400 °C": {"r²SCAN": -1.4, "PBEsol": -1.8, "RPBE": -0.7, "spread": 1.1}}, "in_r²SCAN": {"with_no_vacancy": {"distance_from_the_site_Å": 0.2, "neighbours": {"N": {"count": 4, "shortest_Å": 1.93, "mean_Å": 2.01}, "Zr": {"count": 8, "shortest_Å": 3.07, "mean_Å": 3.47}}, "charge_e": 1.7, "volume_Å³": 10.6, "moment_μB": 1.6, "cell's_moment_μB": 1.9, "moment's_size_in_each_method_μB": {"r²SCAN": 1.6, "PBEsol": 1.3, "RPBE": 1.5}}, "at_the_start": {"neighbours": {"N": {"count": 4, "shortest_Å": 1.73, "mean_Å": 1.84}, "Zr": {"count": 8, "shortest_Å": 2.98, "mean_Å": 3.51}}, "charge_e": 1.96, "volume_Å³": 8.7, "moment_μB": 0.0, "atoms_near": "N 0.43 1.15 1.22; N 1.10 -1.36 0.51; N -1.66 -0.55 0.62; N 0.57 0.78 -1.72; Zr 1.24 -0.39 2.68; N -1.94 -0.90 -2.38; Zr -3.09 -1.08 -0.69; Zr 3.23 -1.50 -0.15; Zr 1.61 2.80 -1.58; Zr -1.27 1.04 -3.20"}, "at_the_top": {"neighbours": {"N": {"count": 4, "shortest_Å": 1.77, "mean_Å": 2.0}, "Zr": {"count": 5, "shortest_Å": 3.17, "mean_Å": 3.41}}, "charge_e": 1.81, "volume_Å³": 10.3, "moment_μB": 0.7, "cell's_moment_μB": 0.9, "moment's_size_in_each_method_μB": {"r²SCAN": 0.7, "PBEsol": 0.2, "RPBE": 0.5}, "atoms_near": "N 1.32 0.27 1.14; N -0.89 -1.46 0.57; N -1.27 1.35 -0.08; N 1.56 0.15 -2.04; Zr -2.12 -2.18 -0.91; Si -3.03 1.02 -0.07; Zr -0.17 3.33 0.31; N -0.92 -1.94 -2.59; Zr -0.17 0.06 -3.37; N 2.38 -2.51 0.59; Zr 2.29 -1.37 2.38; Zr 2.65 1.62 1.78"}, "moving_most_across_the_top": "the guest", "at_the_end": {"neighbours": {"N": {"count": 4, "shortest_Å": 1.75, "mean_Å": 1.96}, "Si": {"count": 1, "shortest_Å": 3.05, "mean_Å": 3.05}, "Zr": {"count": 4, "shortest_Å": 3.06, "mean_Å": 3.39}}, "charge_e": 1.89, "volume_Å³": 9.1, "moment_μB": 0.9, "cell's_moment_μB": 1.0, "moment's_size_in_each_method_μB": {"r²SCAN": 0.9, "PBEsol": 0.6, "RPBE": 0.8}}, "jump_Å": 2.98, "neighbours_left_behind": 8, "other_atoms_that_moved_over_1_Å": ["N 1.1"], "band": [[0.0, 0.0], [0.1, 0.21], [0.1, 0.23], [0.2, 0.76], [1.1, 1.6], [1.3, 1.67], [1.3, 1.82], [1.5, 1.95], [2.0, 1.73], [2.7, 1.34], [3.0, 0.92]], "moved_with_spin": true, "rise_in_the_cell's_pressure_from_start_to_top_GPa": -0.22, "estimated_change_at_a_relaxed_volume_eV": {"barrier": 0.01}}}], "run_times": ["r²SCAN relaxations and elastic bands in our DFT code, for a hop into a vacancy, 4 runs (111 atoms): 23 to 46 s each on one H200.", "searches for lower electronic states, and single points in r²SCAN, PBEsol and RPBE, in our DFT code, 7 runs (111 to 112 atoms): 25 to 129 s each on one H200.", "a search for paths on the learned potential PET-MAD-S 1.6, 4 runs (111 atoms): 469 to 559 s each on 4 vCPUs (Intel Xeon).", "r²SCAN relaxations and elastic bands in our DFT code, for a hop into a vacancy, 4 runs (111 atoms): 107 to 159 s each on one H100.", "searches for lower electronic states, and single points in r²SCAN, PBEsol and RPBE, in our DFT code, 8 runs (111 to 112 atoms): 28 to 120 s each on one H100.", "r²SCAN relaxations in our DFT code, of a guest on the host's site, 4 runs (112 atoms): 307 to 638 s each on 8 vCPUs (AMD EPYC 9755).", "r²SCAN relaxation of an element's crystal in our DFT code, 2 runs (1 to 2 atoms): 10 to 12 s each on 8 vCPUs (AMD EPYC).", "PBEsol relaxation of an element's crystal in our DFT code, 2 runs (1 to 2 atoms): 8 s each on 8 vCPUs (AMD EPYC).", "RPBE relaxation of an element's crystal in our DFT code, 2 runs (1 to 2 atoms): 8 to 9 s each on 8 vCPUs (AMD EPYC)."]}